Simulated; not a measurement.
{"formula": "Np(BH4)4", "space_group": "P4_2/nmc", "property": "effective masses", "method": {"name": "r²SCAN+rVV10 without spin–orbit coupling or phonons, as the bare bands' conductivity masses, averaged over each edge's carriers at 300 K", "program": "The DFT code and BoltzTraP2 26.3.1", "known_error": "We have no test on magnets or on crystals of molecules or on bands as narrow as its electrons' and holes', whose masses depend strongly on the functional, and whose real carriers often hop as small polarons."}, "notes": ["A carrier's mass is the harmonic mean over directions.", "The distance to the next band is the least at one k-point, among the states within 0.1 eV of the edge.", "The masses are averaged over magnetic domains.", "A density-of-states mass is that of one band with both spins which would hold as many carriers.", "The moments are held in their order, which a real crystal may have lost at 300 K. Another order, even of nearly the same energy, can halve or double a heavy mass.", "Values are capped at 50 mₑ. A heavier mass is only rough, and the interpolation's noise can make it far too light.", "In reality an actinide's 5f bands are much changed by spin–orbit coupling and by correlation, which are left out, so the figures for any edge that is made of them are only a rough guide.", "The remaining notes are on the crystal's structure and ground state.", "A partly filled 5f shell has several states in r²SCAN, and a calculation can end in one that is up to 0.1 eV per atom above the lowest, with another gap and another ranking of the magnetic orders.", "The ground state's moments on neptunium are the spins alone, without the orbital moments that spin–orbit coupling brings. The real moments on neptunium, and their order, may be quite different, or they may vanish.", "r²SCAN puts the filled 5f levels of neptunium too high and the empty ones too low, so the real gap may be much wider than r²SCAN's.", "r²SCAN+rVV10 can choose the wrong magnetic order, or give one to a crystal that really has none."], "caution": "Some of these results are doubtful; see the notes after them.", "structure": {"origin_choice": 2, "cell": {"a": 8.391, "c": 5.905}, "sites": [["Np", "2a", 0.75, 0.25, 0.75], ["B", "8g", 0.25, 0.5154, 0.0009], ["H", "8g", 0.25, 0.0171, 0.2077], ["H", "8g", 0.25, 0.0972, 0.8788], ["H", "16h", 0.1059, 0.6326, 0.5242]], "relaxed_in": "r²SCAN+rVV10", "starting_structure": "a measured one from the Crystallography Open Database"}, "values": {"electron_mass_mₑ": "over 50", "electron_masses_by_direction_mₑ": {"in the ab plane": "over 50", "along c": "over 50"}, "electron_density_of_states_mass_mₑ": 21, "effective_density_of_conduction_states_at_300_K_per_cm3": 2.5e+21, "conduction_bottom_at": "M", "distance_to_the_next_conduction_band_of_its_spin_eV": 0.0, "distance_to_the_conduction_bottom_of_the_other_spin_eV": 0.94, "hole_mass_mₑ": "over 50", "hole_masses_by_direction_mₑ": {"in the ab plane": "over 50", "along c": "over 50"}, "hole_density_of_states_mass_mₑ": 21, "effective_density_of_valence_states_at_300_K_per_cm3": 2.4e+21, "valence_top_at": "Γ", "distance_to_the_next_valence_band_of_its_spin_eV": 0.0, "distance_to_the_valence_top_of_the_other_spin_eV": 1.26}, "ground_state": {"method": "r²SCAN+rVV10", "program": "dft", "energy_above_hull_meV_per_atom": 51, "magnetic_order": "ferromagnetic", "kind_of_order_is_decided_in_this_method": false}, "notes_on_the_results": {"notes": ["Electrons, whose edge lies at M: 420 mₑ in the ab plane and 430 along c, with a harmonic mean of 420. Their density-of-states mass, that of one band with both spins which would hold as many carriers as all their valleys do, is 21.4 mₑ. At the edge's own wavevector, the next band of its spin lies 0.02 eV higher. Among the states within 0.1 eV of the edge, that vertical distance falls to zero. The other spin's edge lies about 0.94 eV higher.", "The valence band comes within 0.02 eV of its top at M too.", "Holes, whose edge lies at Γ: 160 mₑ in the ab plane and 57 along c, with a harmonic mean of 99. Their band comes within 0.02 eV of that edge at M, where the gap counts as direct. Their density-of-states mass, that of one band with both spins which would hold as many carriers as all their valleys do, is 21.2 mₑ. At the edge's own wavevector, the next band of its spin lies 0.05 eV lower. Among the states within 0.1 eV of the edge, that vertical distance falls to zero. The other spin's edge lies about 1.26 eV lower.", "HSE06 puts a band edge in another valley, so the masses may differ from these.", "The gap of these bands, 1.60 eV, is well under HSE06's, 3.84, so their edges may be other states than the real ones, or have other shapes.", "The interpolation failed our checks on a uniform k-mesh of 128 points, so these masses are from one of 1,008, with any finer points near the band edges.", "The remaining notes are on the crystal's structure and ground state.", "Its volume ends 6% smaller than in the measured structure from which it began. The calculation leaves out thermal and zero-point expansion.", "The magnetic order is undecided, since the lowest states are too close to rank with confidence.", "A distortion to a lower symmetry strains the crystal by up to 2.1% and shifts atoms by up to 0.06 Å, which is averaged out in the structure that is given."]}, "run_times": {"this_property": ["r²SCAN+rVV10 single point with band energies, 12 runs (42 atoms, 120 k-points, spin-polarised): from 29 s (bands at 41 k-points) to 1.8 min (bands at 320 k-points) on 16 vCPUs (AMD EPYC), summing to 13 min.", "BoltzTraP2, band interpolation and Boltzmann transport, 3 runs (42 atoms, 8 bands): from 3 s (38 irreducible k-points) to 4 s (472 irreducible k-points) on 4 vCPUs (AMD EPYC), summing to 10 s.", "Together these used 3.5 vCPU-hours."]}}